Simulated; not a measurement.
{"formula": "Co3In2S2", "space_group": "R-3m", "property": "surface energy and work function", "of": {"face": "(0 1 -1 2)", "terminations": ["S, with 2 Co at 0.22 Å beneath it as cut", "CoIn2, with S at 1.68 Å beneath it as cut"]}, "method": {"name": "r²SCAN on a slab", "program": "dft", "known_error": "In our r²SCAN tests on four faces of Fe and Ni, work functions were 0.25 to 1.0 eV too low, and Fe's mean surface energy matched measurement; other magnets' are untested."}, "notes": ["The slab was started in the crystal's magnetic order, and no other was tried at the face.", "The surface stress is rough: in our test on one face of a metal, it went from 0.8 to 1.9 N/m with the mesh and the thickness.", "The moments are sizes, for each element's outermost atoms, however deep those lie. Each is within a sphere whose radius is about 0.4 of its atom's shortest bond, so a change in that bond at the face changes the value by that alone.", "The cut breaks 13.7 Co–In (2.64 to 2.75 Å), 13.7 In–S (3.04 to 3.16 Å), 6.8 Co–Co (2.64 to 2.66 Å) and 3.4 Co–S (2.16 Å) bonds per nm², for the two new faces together.", "The slab's two sides differ, so its energy and stress are their means, and any pair of numbers is in the order of the terminations.", "The slab is bare and stoichiometric. A learned potential (PET-OMat) chose its cut and starting positions, from which r²SCAN relaxed it, with its middle held. A reconstruction may have been missed, and no other thickness was tried.", "The remaining notes are on the crystal's structure and ground state.", "r²SCAN can give a metal moments that are too large, or that the real one lacks, and can choose the wrong order.", "r²SCAN puts the magnetic metals Cr, Fe and Co too low in energy beside many of their compounds, so this crystal's energy above the hull may be too high."], "caution": "Some of these results are doubtful; see the notes after them.", "values": {"mean_surface_energy_J_per_m2": 1.06, "work_function_eV": [5.55, 4.34], "mean_tensile_surface_stress_averaged_over_directions_N_per_m": 0.3, "outer_atoms_move_out_from_slab_middle_A": [{"S": 0.06}, {"Co": -0.08, "In": {"least": -0.11, "greatest": 0.04}}], "moment_within_spheres_of_topmost_atoms_μB": [{"Co": 1.52}, {"Co": 1.35}], "their_moment_within_spheres_in_the_crystal_μB": [{"Co": 0.86}, {"Co": 0.96}]}, "structure": {"cell": {"a": 5.302, "c": 13.696}, "sites": [["Co", "9d", 0.5, 0, 0.5], ["In", "3a", 0, 0, 0], ["In", "3b", 0, 0, 0.5], ["S", "6c", 0, 0, 0.2779]], "relaxed_in": "r²SCAN", "starting_structure": "a measured one from the Crystallography Open Database", "slab": {"atoms": 42, "thickness_A": 11.4, "surface_cell": {"a": 5.31, "b": 11.01, "gamma": 89.5}}}, "ground_state": {"method": "r²SCAN", "program": "dft", "energy_above_hull_meV_per_atom": 74, "magnetic_order": "antiferromagnetic"}, "notes_on_the_results": {"notes": ["Those differ slightly, which adds to the error of any difference between the runs, and can by itself fail a check.", "The remaining notes are on the crystal's structure and ground state.", "In its magnetic order, a distortion strains the crystal by up to 0.6% and shifts atoms by up to 0.03 Å, which is averaged out in the structure that is given.", "The ground state's bands, in r²SCAN, touch or overlap only slightly, and that functional can close a real gap."]}, "run_times": {"this_property": ["The learned potential PET-OMat, first guess at the structure, which DFT may not use (14 atoms): 10 s on 4 vCPUs (Intel Xeon).", "The learned potential PET-OMat, screening and relaxations of candidate slabs, 4 runs: from 67 s (at most 110 atoms, 1 face) to 4.3 min (at most 96 atoms, 11 faces) on 16 vCPUs, summing to 7.8 min.", "r²SCAN relaxation in a fixed cell, with its SCF unconverged (28 atoms, 49 k-points, spin-polarised, cell with vacuum): 9.3 min on 16 vCPUs (AMD EPYC).", "r²SCAN relaxation in a fixed cell (28 atoms, 49 k-points, spin-polarised, cell with vacuum, 6 steps): 29 min on 32 vCPUs (AMD EPYC).", "r²SCAN single point, 9 runs (spin-polarised): from 2.2 min (14 atoms, 990 k-points) to 10 min (28 atoms, 528 k-points) on 16 vCPUs, summing to 50 min.", "r²SCAN relaxation in a fixed cell, 4 runs (28 k-points, spin-polarised, cell with vacuum): from 4.0 min (42 atoms, 5 steps) to 7.0 min (56 atoms, 5 steps) on 16 vCPUs (AMD EPYC), summing to 21 min.", "Together these used 39 vCPU-hours.", "These runs were for 5 cuts of its faces together."]}}